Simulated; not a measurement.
{"material": "amorphous B₀.₆Mg₀.₄O₁.₃ on 4H-SiC", "family": "amorphous insulators on GaN and silicon carbide", "design": {"channel": "4H-SiC", "host": "B", "guest": "Mg", "share": 0.4, "nitrogen": 0}, "what": "one cell of amorphous B₀.₆Mg₀.₄O₁.₃", "formula": "Mg23B34O74", "method": "Quenched from the melt with the learned potential PET-MAD, which also gave the vibrations, and relaxed with its cell in r²SCAN (our DFT code). The gap with vibrations is from one snapshot, so its difference from the gap at rest is noisy. A gap is at Γ. It passes over one filled level for every 20 anions, and up to as many empty ones that are spread over fewer than ten atoms. The optical permittivity is from r²SCAN in VASP.", "check_against_measurements": {"summary": "Barriers for holes were compared with 18 photoemission values from three groups, mostly of simple oxides on GaN. A change of insulator within one group's values was 0.63 eV off, against 1.03 eV for predicting no change, but among the metal oxides alone it was hardly better than predicting no change. Barriers for electrons failed the same check (1.6 eV off, no better than no change), and oxynitrides, the interface's own dipole and the other properties are unchecked.", "properties": {"barrier for holes": {"bar": "missed, with an error in a change of 0.63 eV, where 0.5 was allowed and predicting no change gives 1.03", "least_change_taken_as_resolved": "0.65 eV"}}, "failed": {"barrier for electrons": "an error in a change of 1.63 eV, against a bar of 0.50 and 1.60 for predicting no change"}}, "known_limit": "Against 12 measured cases on GaN and SiC, ten of this method's conduction edges were within about 0.8 eV, as often high as low. MgO's was about 3 eV too low, and that of an oxide of Al and Ti 1.5 eV too high. So a change in the barrier for electrons between insulators was no better than predicting none.", "caveats": ["By our own rule, a cell is partly crystallised if its cations' strongest Bragg peak is over half a perfect crystal's. Glassy ones have 0.15 to 0.4 of it, and some lie between.", "The hybrid's gaps of these glasses can miss those of real films by about 2 eV either way. Silica's is 9.9 eV against a measured 8.9 (Afanas'ev and Stesmans, 2000), and MgO's barriers on GaN are 2.3 eV for holes and 0.1 for electrons, against a measured 1.2 and 2.8 (Supardan and colleagues, 2019)."], "quench_ps": 15.0, "partly_crystallised": false, "density_g_cm3": 2.225, "optical_permittivity_zz": 2.256, "gap_ev": {"r2scan": 5.188, "hse06": 6.338, "dielectric_dependent_pbe0": 9.023, "dielectric_dependent_pbe0_with_vibrations": 8.646}, "cations": {"B": {"anions_around": 3.029, "median_bond_angstrom": 1.381}, "Mg": {"anions_around": 4.739, "median_bond_angstrom": 2.007}}, "largest_force_left_ev_angstrom": 0.017, "structure_from_learned_potential": {"lattice_angstrom": [[11.761, 0.0, 0.0], [0.0, 11.761, 0.0], [0.0, 0.0, 11.761]], "sites_fractional": [["O", 0.3424, 0.0418, 0.2625], ["B", 0.3365, 0.2243, 0.5144], ["B", 0.5119, 0.6611, 0.5176], ["Mg", 0.1725, 0.4707, 0.972], ["O", 0.5759, 0.0671, 0.0162], ["O", 0.1519, 0.9167, 0.514], ["O", 0.5895, 0.8445, 0.3923], ["O", 0.5885, 0.9126, 0.1819], ["B", 0.5541, 0.1706, 0.0676], ["O", 0.0794, 0.1422, 0.4943], ["B", 0.7219, 0.8292, 0.8802], ["O", 0.0053, 0.4567, 0.9745], ["O", 0.6446, 0.5093, 0.9993], ["Mg", 0.7978, 0.7945, 0.5341], ["O", 0.2137, 0.7135, 0.5079], ["O", 0.7006, 0.9226, 0.8111], ["O", 0.4237, 0.8029, 0.1686], ["Mg", 0.4276, 0.7908, 0.7248], ["B", 0.6198, 0.9368, 0.4587], ["O", 0.846, 0.1456, 0.7661], ["O", 0.063, 0.2904, 0.6346], ["O", 0.8016, 0.7133, 0.6681], ["Mg", 0.9973, 0.9776, 0.4997], ["O", 0.8239, 0.5176, 0.9187], ["O", 0.6801, 0.5601, 0.73], ["B", 0.2742, 0.8474, 0.8782], ["O", 0.0572, 0.3354, 0.4264], ["O", 0.917, 0.3779, 0.2855], ["B", 0.7299, 0.665, 0.7378], ["B", 0.6421, 0.7411, 0.3617], ["B", 0.8069, 0.3989, 0.2326], ["Mg", 0.5512, 0.1388, 0.568], ["O", 0.9173, 0.847, 0.428], ["Mg", 0.6993, 0.3419, 0.9898], ["Mg", 0.7585, 0.0526, 0.6404], ["O", 0.1496, 0.8701, 0.2088], ["B", 0.944, 0.3315, 0.3925], ["B", 0.0334, 0.4052, 0.6541], ["O", 0.1891, 0.3969, 0.8207], ["B", 0.1069, 0.2556, 0.5269], ["O", 0.8661, 0.2746, 0.4537], ["O", 0.23, 0.2767, 0.5195], ["B", 0.2052, 0.4682, 0.7342], ["B", 0.9514, 0.0857, 0.7314], ["Mg", 0.2149, 0.3401, 0.3565], ["O", 0.546, 0.1797, 0.1851], ["O", 0.8829, 0.8356, 0.2243], ["Mg", 0.2508, 0.9828, 0.1314], ["O", 0.8536, 0.0499, 0.1045], ["B", 0.2983, 0.1229, 0.3271], ["O", 0.0997, 0.0443, 0.0868], ["O", 0.3315, 0.093, 0.0263], ["O", 0.1705, 0.6325, 0.942], ["B", 0.4151, 0.4783, 0.4364], ["O", 0.4963, 0.4621, 0.1675], ["B", 0.8584, 0.8106, 0.3351], ["Mg", 0.4506, 0.2968, 0.8664], ["B", 0.2592, 0.3763, 0.1435], ["B", 0.7653, 0.2841, 0.5175], ["B", 0.4145, 0.5075, 0.1049], ["O", 0.3016, 0.469, 0.4171], ["Mg", 0.9958, 0.9642, 0.1974], ["O", 0.4363, 0.5669, 0.5173], ["O", 0.8085, 0.3648, 0.1222], ["O", 0.5986, 0.0577, 0.7071], ["O", 0.5003, 0.413, 0.3964], ["O", 0.3204, 0.4458, 0.0634], ["O", 0.7658, 0.8448, 0.9855], ["O", 0.2683, 0.8255, 0.7745], ["B", 0.0776, 0.6749, 0.9837], ["Mg", 0.5794, 0.5764, 0.8607], ["O", 0.4523, 0.4544, 0.8298], ["O", 0.7066, 0.9314, 0.5341], ["Mg", 0.7752, 0.4285, 0.7053], ["O", 0.421, 0.623, 0.0816], ["B", 0.5392, 0.8108, 0.1986], ["O", 0.4117, 0.2212, 0.5962], ["O", 0.7819, 0.6156, 0.0961], ["O", 0.7284, 0.3908, 0.5461], ["O", 0.7111, 0.1894, 0.55], ["O", 0.7954, 0.1835, 0.9623], ["O", 0.5474, 0.2668, 0.9994], ["O", 0.9788, 0.1996, 0.0402], ["O", 0.3152, 0.3204, 0.2242], ["O", 0.5575, 0.0334, 0.4376], ["B", 0.9369, 0.5396, 0.9403], ["O", 0.1316, 0.4801, 0.6427], ["Mg", 0.2598, 0.5668, 0.5488], ["O", 0.4405, 0.6496, 0.808], ["B", 0.8746, 0.1382, 0.038], ["B", 0.3967, 0.5464, 0.7875], ["O", 0.2991, 0.5375, 0.7178], ["O", 0.595, 0.7145, 0.243], ["O", 0.4968, 0.7475, 0.5854], ["B", 0.183, 0.8154, 0.5106], ["O", 0.7211, 0.4548, 0.2838], ["O", 0.0122, 0.0473, 0.3378], ["O", 0.0479, 0.1061, 0.7837], ["O", 0.6029, 0.6452, 0.4391], ["O", 0.0642, 0.7419, 0.0823], ["Mg", 0.9816, 0.3586, 0.108], ["B", 0.595, 0.9671, 0.7761], ["B", 0.1569, 0.7728, 0.1539], ["O", 0.2973, 0.8808, 0.9788], ["Mg", 0.4418, 0.9908, 0.9536], ["O", 0.6929, 0.7202, 0.8433], ["B", 0.3621, 0.7087, 0.1356], ["B", 0.091, 0.115, 0.3796], ["B", 0.7526, 0.5537, 0.0048], ["O", 0.7385, 0.3098, 0.8233], ["O", 0.3667, 0.1826, 0.4035], ["O", 0.9359, 0.4409, 0.6885], ["Mg", 0.1511, 0.2315, 0.7889], ["B", 0.0833, 0.1409, 0.0336], ["O", 0.1642, 0.1982, 0.9697], ["O", 0.9658, 0.6544, 0.9423], ["B", 0.2774, 0.1597, 0.9523], ["O", 0.923, 0.0154, 0.6429], ["Mg", 0.4789, 0.3206, 0.2539], ["Mg", 0.6344, 0.5615, 0.1741], ["Mg", 0.5118, 0.0362, 0.2768], ["O", 0.7657, 0.7387, 0.3675], ["B", 0.7972, 0.214, 0.8452], ["Mg", 0.6512, 0.4797, 0.4342], ["O", 0.497, 0.9164, 0.8162], ["O", 0.1839, 0.1582, 0.3191], ["Mg", 0.8746, 0.7501, 0.0782], ["Mg", 0.7041, 0.9731, 0.0756], ["O", 0.1457, 0.3828, 0.1324], ["O", 0.3206, 0.1976, 0.852], ["O", 0.2487, 0.6988, 0.1546]]}, "structure_after_r2scan": {"lattice_angstrom": [[11.701, -0.021, -0.393], [-0.021, 12.115, -0.153], [-0.393, -0.153, 11.127]], "sites_fractional": [["O", 0.3448, 0.0518, 0.2685], ["B", 0.3405, 0.231, 0.55], ["B", 0.5132, 0.6714, 0.504], ["Mg", 0.1792, 0.5023, 0.9625], ["O", 0.5882, 0.0705, 0.0131], ["O", 0.1595, 0.9148, 0.5303], ["O", 0.5862, 0.8411, 0.3594], ["O", 0.5578, 0.9109, 0.1519], ["B", 0.56, 0.175, 0.0521], ["O", 0.096, 0.1392, 0.5162], ["B", 0.7199, 0.8209, 0.8642], ["O", 0.0186, 0.4701, 0.988], ["O", 0.6507, 0.5059, 0.9894], ["Mg", 0.8131, 0.8069, 0.5436], ["O", 0.1947, 0.7135, 0.4928], ["O", 0.6996, 0.9074, 0.7863], ["O", 0.4121, 0.796, 0.2199], ["Mg", 0.4308, 0.783, 0.7228], ["B", 0.6163, 0.9343, 0.4362], ["O", 0.8365, 0.1458, 0.761], ["O", 0.0614, 0.2922, 0.6493], ["O", 0.8153, 0.7025, 0.6602], ["Mg", 0.0078, 0.9829, 0.5106], ["O", 0.829, 0.5081, 0.9112], ["O", 0.6831, 0.5563, 0.6985], ["B", 0.2784, 0.8246, 0.8885], ["O", 0.0571, 0.3191, 0.4362], ["O", 0.9106, 0.3821, 0.303], ["B", 0.7354, 0.6579, 0.7193], ["B", 0.6498, 0.7357, 0.3469], ["B", 0.8039, 0.4043, 0.2368], ["Mg", 0.5364, 0.1345, 0.5526], ["O", 0.9265, 0.8535, 0.4331], ["Mg", 0.6908, 0.3411, 0.9834], ["Mg", 0.7491, 0.0499, 0.6304], ["O", 0.1467, 0.8787, 0.2191], ["B", 0.9406, 0.3193, 0.4021], ["B", 0.0313, 0.4051, 0.6604], ["O", 0.1957, 0.4084, 0.82], ["B", 0.1116, 0.255, 0.5421], ["O", 0.8662, 0.2549, 0.4562], ["O", 0.2364, 0.2839, 0.5446], ["B", 0.2058, 0.4681, 0.7218], ["B", 0.9435, 0.0882, 0.7398], ["Mg", 0.2071, 0.3342, 0.3552], ["O", 0.5533, 0.1939, 0.1765], ["O", 0.8723, 0.847, 0.2197], ["Mg", 0.2492, 0.9801, 0.1314], ["O", 0.857, 0.0531, 0.1031], ["B", 0.3041, 0.1217, 0.3476], ["O", 0.0981, 0.0416, 0.0813], ["O", 0.3375, 0.0767, 0.021], ["O", 0.1668, 0.6581, 0.9341], ["B", 0.4135, 0.4835, 0.4328], ["O", 0.4947, 0.4692, 0.1555], ["B", 0.8597, 0.8178, 0.3355], ["Mg", 0.4453, 0.283, 0.8157], ["B", 0.2549, 0.3768, 0.1643], ["B", 0.7615, 0.2715, 0.5107], ["B", 0.3996, 0.5182, 0.1148], ["O", 0.2991, 0.4631, 0.4144], ["Mg", 0.9944, 0.9685, 0.194], ["O", 0.4316, 0.5847, 0.5006], ["O", 0.8097, 0.3717, 0.1197], ["O", 0.5888, 0.0458, 0.6931], ["O", 0.502, 0.4206, 0.4014], ["O", 0.2954, 0.4598, 0.0871], ["O", 0.7617, 0.8414, 0.9785], ["O", 0.2741, 0.8062, 0.7771], ["B", 0.0701, 0.6882, 0.9765], ["Mg", 0.5896, 0.5656, 0.8378], ["O", 0.4603, 0.4467, 0.8075], ["O", 0.7051, 0.9251, 0.5178], ["Mg", 0.7797, 0.4247, 0.7068], ["O", 0.4005, 0.6306, 0.0998], ["B", 0.5331, 0.8176, 0.2208], ["O", 0.4255, 0.2385, 0.6362], ["O", 0.7943, 0.6097, 0.0969], ["O", 0.7346, 0.3779, 0.5395], ["O", 0.6985, 0.1834, 0.5363], ["O", 0.797, 0.1918, 0.9646], ["O", 0.5449, 0.2605, 0.9735], ["O", 0.9843, 0.203, 0.0547], ["O", 0.3277, 0.3118, 0.227], ["O", 0.5561, 0.0269, 0.4139], ["B", 0.942, 0.5398, 0.9369], ["O", 0.122, 0.4778, 0.6293], ["Mg", 0.2494, 0.5728, 0.531], ["O", 0.4478, 0.6392, 0.7969], ["B", 0.8783, 0.143, 0.0427], ["B", 0.4032, 0.5379, 0.7713], ["O", 0.2988, 0.5328, 0.7003], ["O", 0.6069, 0.7177, 0.2204], ["O", 0.5024, 0.7584, 0.5744], ["B", 0.1767, 0.8144, 0.5108], ["O", 0.7159, 0.4587, 0.283], ["O", 0.0179, 0.0507, 0.3443], ["O", 0.0389, 0.1163, 0.8023], ["O", 0.6054, 0.6505, 0.428], ["O", 0.0539, 0.7528, 0.0809], ["Mg", 0.9853, 0.3654, 0.1174], ["B", 0.5913, 0.9581, 0.7645], ["B", 0.1487, 0.7806, 0.1657], ["O", 0.3056, 0.8634, 0.9949], ["Mg", 0.4566, 0.9678, 0.9757], ["O", 0.694, 0.712, 0.8261], ["B", 0.3488, 0.7126, 0.1659], ["B", 0.0998, 0.1148, 0.3933], ["B", 0.7616, 0.5448, 0.0017], ["O", 0.7322, 0.3081, 0.8138], ["O", 0.3708, 0.1653, 0.4477], ["O", 0.9401, 0.4404, 0.7067], ["Mg", 0.1439, 0.2408, 0.808], ["B", 0.088, 0.1432, 0.0432], ["O", 0.1745, 0.2024, 0.9943], ["O", 0.9611, 0.6523, 0.9287], ["B", 0.2824, 0.1554, 0.9582], ["O", 0.9182, 0.0114, 0.6483], ["Mg", 0.4919, 0.3329, 0.2433], ["Mg", 0.6347, 0.5651, 0.1633], ["Mg", 0.5091, 0.051, 0.246], ["O", 0.7717, 0.7443, 0.3692], ["B", 0.7912, 0.2163, 0.842], ["Mg", 0.6559, 0.487, 0.4444], ["O", 0.501, 0.9105, 0.8179], ["O", 0.19, 0.1589, 0.333], ["Mg", 0.87, 0.7482, 0.0751], ["Mg", 0.7086, 0.9671, 0.0769], ["O", 0.1425, 0.3782, 0.1871], ["O", 0.3093, 0.1995, 0.8536], ["O", 0.233, 0.7022, 0.1769]]}, "run_times": ["r²SCAN and HSE06 on the channel's crystal in our DFT code (8 atoms): 8 s on 16 vCPUs (Intel Xeon).", "melt, quench and vibrations of the glass with PET-MAD, 6 runs (131 atoms): 1,390 to 1,945 s each on 4 vCPUs (Intel Xeon).", "r²SCAN relaxation of the glass in our DFT code, 6 runs (131 atoms): 235 to 825 s each on 16 vCPUs (AMD EPYC).", "levels of the glass in our DFT code, once with HSE06 and twice with dielectric-dependent PBE0, 6 runs (131 atoms): 247 to 643 s each on 16 vCPUs (AMD EPYC, Intel Xeon).", "melt and quench of the insulator on the channel with PET-MAD, 10 runs (302 atoms): 1,370 to 2,985 s each on 16 vCPUs (AMD EPYC, Intel Xeon).", "r²SCAN relaxation of the stack in our DFT code, 10 runs (398 atoms): 210 to 527 s each on 16 vCPUs (AMD EPYC, Intel Xeon)."]}